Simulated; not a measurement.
{"formula": "La6CS5", "space_group": "C2/m", "property": "orbital make-up of the electronic states", "method": {"name": "r²SCAN, with Löwdin's projections of the states", "program": "our DFT code", "known_error": "In our tests on 61 crystals, our DFT code and VASP agreed within 0.05 eV on a centre and 1 point on a share nine times in ten, but another choice of orbitals often changes a share by 10 to 60% of itself, and typically moves a centre by 0.1 eV, or by 0.3 for an early metal's d and 0.7 for a metal's p."}, "notes": ["Our DFT code projects the states on free atoms' orbitals, made orthogonal by Löwdin's method, and our own script averages over energy, so counts and shares are approximate.", "A shell's centre is the mean energy of the middle 80% of its filled states, over all its element's atoms, and its marks are the means around their 10% and 90% points. Its count includes its share of the bonds, so a formally empty shell has one too.", "Energies are from the Fermi level, and states are counted down to −12 eV, or −17 for La 5d, C 2p and S 3p. A shell may have gaps between its marks, so its centre is a mean and needn't be a level. Weight in a distant band can pull a mark far out, and the centre too.", "Densities of states are of both spins, and are converged to about 5%, except beside narrow peaks and in dips. Those at the Fermi level are averaged over about 0.1 eV, so beside a steep edge they take in its tail.", "The rest of the states lies in shells that aren't named, such as most elements' outer s, or in no orbital, as between the atoms. Most metals' empty p shells aren't projected on, so their neighbours' counts and shares take in part of that weight.", "The d shell of La is wide enough to take in part of the neighbours' states, so its weight in the filled states and at the Fermi level can be too high.", "The f shell of La is empty in the free atom, so its count is mixed in from other states, and its weight in the filled states and at the Fermi level depends much on the projection."], "structure": {"cell": {"a": 7.158, "b": 12.385, "c": 7.167, "beta": 109.45}, "sites": [["La", "4i", 0.2326, 0, 0.7657], ["La", "8j", 0.2335, 0.1558, 0.2339], ["C", "2a", 0, 0, 0], ["S", "2d", 0, 0.5, 0.5], ["S", "4g", 0, 0.3335, 0], ["S", "4h", 0, 0.1712, 0.5]], "relaxed_in": "r²SCAN", "starting_structure": "a calculated one from the Alexandria database"}, "values": {"filled_shells": {"La 5d": {"electrons_per_atom": 2.0, "centre_eV": null, "lower_mark_eV": null, "upper_mark_eV": -0.3}, "La 4f": {"electrons_per_atom": 0.2, "centre_eV": -2.52, "lower_mark_eV": -4.8, "upper_mark_eV": -0.2}, "C 2p": {"electrons_per_atom": 3.2, "centre_eV": -1.73, "lower_mark_eV": -1.8, "upper_mark_eV": -1.6}, "S 3p": {"electrons_per_atom": 4.5, "centre_eV": -4.46, "lower_mark_eV": -5.3, "upper_mark_eV": -3.8}}, "states_at_the_fermi_level_per_eV_per_atom": 0.42, "mean_states_per_eV_per_atom_in_ranges_from_the_fermi_level": {"−1.5 to 0 eV": 0.22, "−0.3 to 0 eV": 0.4, "0 to 0.3 eV": 0.45, "0 to 1.5 eV": 0.69}, "shares_at_the_fermi_level_percent": {"La 5d": 74, "La 4f": 14, "S 3p": 5, "C 2p": 2, "the rest": 5}, "states_at_the_fermi_level_per_eV_per_atom_of_its_element": {"La 5d": 0.62, "La 4f": 0.12, "C 2p": 0.087, "S 3p": 0.052}}, "ground_state": {"method": "r²SCAN", "program": "our DFT code", "energy_above_hull_meV_per_atom": 0, "magnetic_order": "none"}, "notes_on_the_results": {"notes": ["Part of La 5d lies far down, among the s bands, which pull its lower mark down to −9.4 eV, and can pull its centre too, which comes out at −3.25 eV, so neither is given as a value.", "Within 1.5 eV of the Fermi level the density of states, per eV and atom and averaged over about 0.1 eV, is highest (1.28) at the upper end of that range. Within 1.5 eV of the Fermi level it is lowest (0.042) at −1.40 eV."]}, "run_times": {"this_property": ["Our DFT code, r²SCAN single point with density of states (12 atoms, 6×6×6 k-mesh, 1,210-point k-mesh for the density of states): 52 s on 16 vCPUs (AMD EPYC)."]}}